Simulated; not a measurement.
{"formula": "Ag5Sc2F12", "space_group": "C2/m", "property": "electric field gradients and quadrupole couplings", "method": {"name": "r²SCAN", "program": "dft", "known_error": "In our tests on 74 crystals, none a known magnet or with a U, 83 quadrupole couplings lay typically 10% from the measured ones, but small ones can be far off, and in four salts with nearly degenerate d orbitals Fe's Mössbauer splittings were mostly 1.6 to 3 times too large."}, "notes": ["The gradients are for atoms at rest. Vzz is the tensor's principal value of largest size. A coupling is the size of eQVzz/h, for the isotope's tabulated quadrupole moment Q (Stone, IAEA, INDC(NDS)-0833, 2021). A site's number counts its element's sites in the structure's order.", "The gradients are those of the magnetic state, whose order, uneven filling of the orbitals or slight distortion can give a site a gradient or an asymmetry that the structure's symmetry forbids. Where it makes a site's atoms differ, the largest is given. An NQR line leaves out the hyperfine field of that order, which would split it.", "The remaining notes are on the crystal's structure and ground state.", "r²SCAN can choose the wrong magnetic order, or give one to a crystal that really has none."], "caution": "Some of these results are doubtful; see the notes after them.", "values": {"sites": {"Ag1": {"Vzz_1e21_V_per_m2": 3.85, "asymmetry": 0.95}, "Ag2": {"Vzz_1e21_V_per_m2": -4.57, "asymmetry": 0.57}, "Ag3": {"Vzz_1e21_V_per_m2": -7.86, "asymmetry": 0.77}, "Sc": {"Vzz_1e21_V_per_m2": -3.63, "asymmetry": 0.05, "Vzz_axis": "at 18° to its shortest bond (to F)", "isotope": "45Sc", "quadrupole_coupling_size_MHz": 19.3, "highest_NQR_line_MHz": 4.14}, "F1": {"Vzz_1e21_V_per_m2": -3.08, "asymmetry": 0.47}, "F2": {"Vzz_1e21_V_per_m2": -2.96, "asymmetry": 0.02}, "F3": {"Vzz_1e21_V_per_m2": 10.0, "asymmetry": 0.33}, "F4": {"Vzz_1e21_V_per_m2": -2.85, "asymmetry": 0.45}}}, "structure": {"cell": {"a": 12.115, "b": 7.464, "c": 6.609, "beta": 119.98}, "sites": [["Ag", "2a", 0, 0, 0], ["Ag", "4i", 0.2674, 0, 0.5384], ["Ag", "4i", 0.3006, 0, 0.983], ["Sc", "4h", 0, 0.2507, 0.5], ["F", "4i", 0.1001, 0, 0.6685], ["F", "4i", 0.4933, 0, 0.6769], ["F", "8j", 0.0664, 0.188, 0.2689], ["F", "8j", 0.1881, 0.3076, 0.716]], "relaxed_in": "r²SCAN", "starting_structure": "a calculated one from the Alexandria database"}, "ground_state": {"method": "r²SCAN", "program": "dft", "energy_above_hull_meV_per_atom": 58, "magnetic_order": "antiferromagnetic"}, "notes_on_the_results": {"notes": ["Where the asymmetry is near 1, Vzz's sign and axis say little.", "The remaining notes are on the crystal's structure and ground state.", "Without a U, the gap in r²SCAN of a compound with moments on an open d shell can be several times too narrow."]}, "run_times": {"this_property": ["r²SCAN single point with electric field gradients (38 atoms, 81 k-points, spin-polarised): 35 s on 16 vCPUs (AMD EPYC)."]}}